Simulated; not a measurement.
{"formula": "CaTa4O11", "space_group": "P6_322", "property": "lattice thermal conductivity", "of": {"temperature_K": 300}, "method": {"name": "the phonons' Boltzmann equation with three-phonon, four-phonon and isotope scattering, and wave-like tunnelling between branches, on forces from r²SCAN", "program": "The DFT code, phono3py 4.13 and FourPhonon 1.3, with our own scripts for the force constants", "known_error": "In our test of r²SCAN near 300 K on 44 crystals that are bonded in three dimensions, it lay typically 13% above single crystals' measured values and 50% above polycrystals', and one in ten was off by a factor of 2."}, "notes": ["The conductivity is a mean over directions, for the perfect lattice as it is at 0 K, whether or not that survives to this temperature.", "The force constants were fitted to the forces in 46 randomly displaced supercells, with Born charges found by perturbation theory with r²SCAN.", "The strongest bonds set the cubic forces' share, which says little of a loosely held atom.", "The carriers' medians are weighted by the heat that each mode carries, and that of the free path needn't be the product of the other two. These medians follow whichever modes still carry the heat, so more scattering can raise them.", "Branches are counted from the lowest at each wavevector.", "The phonons' mesh has 147 wavevectors, and a listed mode's share of the heat is that of all its equivalent wavevectors together. The modes nearest Γ also stand for the longer waves that the mesh misses, so their shares, and those of the lowest frequencies, depend on the mesh. The four-phonon rates are sampled at random, so the lifetime and share of a mode that is scattered mostly that way can be far off.", "Tunnelling between branches is in the conductivity, and is left out of the shares of the heat and of the medians. Tunnelling isn't calculated again for any figure in grains, with one isotope or without four-phonon scattering.", "The grains' walls are taken to scatter every phonon.", "Wavevectors q are in the reciprocal axes of the conventional cell.", "The values leave out spin–orbit coupling.", "The remaining notes are on the crystal's structure and ground state.", "In a wide-gap oxide of Ti, V, Nb, Ta, Mo or W, the gap in r²SCAN is typically 0 to 15% below the measured edge of absorption, by our tests.", "With spin–orbit coupling a gap in r²SCAN is usually too narrow, so it needn't be nearer the real one than the gap without."], "values": {"conductivity_W_per_m_K": 2.5, "conductivity_by_axis_W_per_m_K": {"a": 2.1, "b": 2.1, "c": 3.4}, "isotopically_pure_conductivity_W_per_m_K": 2.5, "conductivity_in_100_nm_grains_W_per_m_K": 2.0, "lattice_thermal_diffusivity_mm2_per_s": 1.0, "isochoric_heat_capacity_MJ_per_m3_K": 2.42, "heat_carriers": {"median_free_path_nm": 20, "median_speed_km_per_s": 2.8, "median_lifetime_ps": 5.9, "percent_of_heat_capacity_that_carries_half_the_heat": 0.58}, "frequency_below_which_heat_is_carried_cm-1": {"50%": 56, "90%": 261}, "percent_of_heat_by_frequency_cm-1": {"0 to 50": 46, "50 to 100": 31, "100 to 150": 7, "150 to 200": 3, "200 to 250": 2, "250 to 300": 2, "300 to 350": 2, "350 to 400": 1, "over 400": 5}, "percent_of_heat_by_branch": {"1": 14, "2": 32, "3": 9, "4": 4, "5": 12, "6": 2, "7 to 96": 26}, "modes_that_carry_the_most_heat": [{"branch": 2, "at": "q = (1/7, 0, 0)", "equivalent_wavevectors": 6, "frequency_cm-1": 30, "speed_km_per_s": 3.2, "lifetime_ps": 35, "percent_of_heat": 14.1}, {"branch": 2, "at": "q = (0, 0, 1/3)", "equivalent_wavevectors": 2, "frequency_cm-1": 32, "speed_km_per_s": 3.4, "lifetime_ps": 33, "percent_of_heat": 6.1}, {"branch": 2, "at": "q = (1/7, 0, 1/3)", "equivalent_wavevectors": 12, "frequency_cm-1": 43, "speed_km_per_s": 2.8, "lifetime_ps": 9.5, "percent_of_heat": 5.3}, {"branch": 5, "at": "q = (0, 0, 1/3)", "equivalent_wavevectors": 2, "frequency_cm-1": 62, "speed_km_per_s": 6.4, "lifetime_ps": 8.2, "percent_of_heat": 5.3}, {"branch": 3, "at": "q = (1/7, 0, 0)", "equivalent_wavevectors": 6, "frequency_cm-1": 49, "speed_km_per_s": 4.7, "lifetime_ps": 5.9, "percent_of_heat": 4.9}, {"branch": 5, "at": "q = (1/7, 0, 1/3)", "equivalent_wavevectors": 12, "frequency_cm-1": 75, "speed_km_per_s": 4.7, "lifetime_ps": 2.9, "percent_of_heat": 4.6}, {"branch": 1, "at": "q = (0, 0, 1/3)", "equivalent_wavevectors": 2, "frequency_cm-1": 28, "speed_km_per_s": 2.8, "lifetime_ps": 35, "percent_of_heat": 4.3}, {"branch": 1, "at": "q = (1/7, 0, 1/3)", "equivalent_wavevectors": 12, "frequency_cm-1": 37, "speed_km_per_s": 2.9, "lifetime_ps": 7.0, "percent_of_heat": 4.2}], "heat_capacity_weighted_anharmonic_linewidth_percent_of_frequency": 3.3, "cubic_forces_at_classical_thermal_displacements_percent_of_harmonic": 12, "four_phonon_percent_of_heat_carrying_phonons_scattering": 17, "tunnelling_percent_of_conductivity": 26}, "structure": {"cell": {"a": 6.221, "c": 12.287}, "sites": [["Ca", "2c", "1/3", "2/3", 0.25], ["Ta", "2d", "1/3", "2/3", 0.75], ["Ta", "6g", 0.6415, 0, 0], ["O", "4f", "1/3", "2/3", 0.034], ["O", "6g", 0.2457, 0, 0], ["O", "12i", 0.0545, 0.4343, 0.6557]], "relaxed_in": "r²SCAN", "starting_structure": "a measured one from the Crystallography Open Database"}, "ground_state": {"method": "r²SCAN", "program": "dft", "energy_above_hull_meV_per_atom": 0, "magnetic_order": "none"}, "notes_on_the_results": {"notes": ["The conductivity would be 21% higher without four-phonon scattering, and unchanged in the relaxation-time approximation.", "Our own correction for the longest sound waves, which phono3py's mesh samples poorly, gives 16% of the conductivity.", "A separate calculation of its harmonic spectrum, by frozen waves, found no imaginary mode at its own wavevectors."]}, "run_times": {"this_property": ["Drawing of randomly displaced supercells: 3 s on 4 vCPUs (AMD EPYC).", "r²SCAN single point, 44 runs: from 14 s (96 atoms, 4 k-points) to 2.2 min (160 atoms, 6 k-points) on 16 vCPUs, summing to 24 min.", "r²SCAN single point, 6 runs: from 29 s (96 atoms, 2 k-points) to 36 s (128 atoms, 1 k-point) on 4 vCPUs (AMD EPYC), summing to 3.1 min.", "r²SCAN DFPT permittivity and Born charges with their ground state (32 atoms, 32 k-points, 32-point k-mesh for the field's response in a reduced basis): 5.7 min on 16 vCPUs (Intel Xeon).", "phono3py and FourPhonon, phonon Boltzmann transport with three-phonon scattering and randomly sampled four-phonon processes, after a fit of force constants to given forces (32 atoms, 147 three-phonon q-points): 7.7 min on 16 vCPUs (AMD EPYC).", "Together these used 10 vCPU-hours."]}}